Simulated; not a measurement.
{"material": "amorphous SiO₂/largely crystalline HfO₂ with an oxide layer of 75% Li and 25% Ba", "family": "dipole layers between amorphous silica and largely crystalline hafnia", "design": {"dopant": "Li", "codopant": "Ba", "share": 25}, "added_cations_1e14_per_cm2": {"Ba": 1.81, "Li": 5.44}, "method": "Learned potentials made this structure. NEP89 quenched the two films, and PET-MAD relaxed them, and then, with every mass set to 25 u, melted the middle of the stack at 5000 K, held it at 3200 K for 4.5 ps, cooled it to 1400 K in 9 ps and then to 100 K, and relaxed it. r²SCAN at 500 eV (PAW, Γ point, dipole correction) then relaxed it for up to 12 steps, towards 0.12 eV/Å. Atoms tagged 0 stayed where the potentials put them, and those tagged 2 moved as one body. The undoped stacks' and crystalline oxides' values were calculated beforehand in the DFT code, with the same PAW files. A threshold shift is the vacuum step of a blank, which is the same stack with a layer of HfO₂, less this stack's.", "check_against_measurements": "This method missed its check: for six elements, differences between mean shifts were 0.32 V off, where 0.25 was allowed and predicting no change gives 0.44. That supports a large change's direction, and not its size. The other quantities are unchecked. No measured shift was compared for Ba. No measured shift was compared for Li.", "limits": "There is no silicon channel, gate metal or fixed charge, and the layer was put at the interface by hand. The potentials have no explicit long-range electrostatics. PET-MAD's energies favour large dipoles more than r²SCAN's do, so it probably exaggerates differences between layers. The slab's free faces can set its gap. The melt's height is fixed by an assumed volume for each oxide, which the added thickness mostly repeats.", "note": "This is one small glass. Its step scatters from glass to glass by 0.6 to 1.2 V, depending on the layer, so only the mean of many is a prediction. A state's shares are as the DFT code divides it among the atoms, and another division would give other shares.", "zero_of_the_shifts": "The blank only adds HfO₂ to HfO₂, which should shift nothing, yet its vacuum step lies 0.26 ± 0.05 V from that of the stack with no layer, for an unknown cause. So the zero of these shifts is unsure by about that much, and those from the blank were mostly more negative than the measured ones.", "threshold_shift_of_all_cells_V": {"mean": -1.077, "standard_error": 0.077, "cells": 126, "mean_from_the_stack_with_no_layer": -0.805}, "r2SCAN": {"vacuum_step_hafnia_less_silica_eV": -0.168, "slab_gap_eV": 3.878, "highest_filled_state_shares": {"Si": 0.0, "O": 0.92, "Hf": 0.04, "Li": 0.01, "Ba": 0.02}, "lowest_empty_state_shares": {"Si": 0.16, "O": 0.62, "Hf": 0.11, "Li": 0.03, "Ba": 0.08}, "threshold_shift_V": -1.432, "largest_force_left_eV_per_angstrom": 0.085, "dopants": {"Ba": {"effective_coordination_number": 4.51, "oxygen_bond_angstrom": 2.617, "share_of_its_oxygens_on_Si": 0.22, "share_of_its_oxygens_on_Hf": 0.78}, "Li": {"effective_coordination_number": 2.97, "oxygen_bond_angstrom": 1.915, "share_of_its_oxygens_on_Si": 0.8, "share_of_its_oxygens_on_Hf": 0.27}}, "Si_O_Si_bridges": 44, "oxygens_on_one_Si": 8, "O_O_bonds": 0}, "structure_from_the_learned_potentials": {"cell_angstrom": [10.5, 10.5, 28.0], "elements": "Si Si Si Si O Si O O O O O O O O Si O Si O O O O Si Si O Si O Si Si O Si O Si O O Si O O Si Si O Si O O O Si O Si O O O O O O O O Si O O O Si O O O O O O Si O O O Si O O O O Hf Hf Hf O O Hf O Hf O Hf O O Hf O O Hf Hf O O Hf Hf O O Hf Hf O O O O Hf O O Hf O Hf O O Hf O O O O O O O Hf O O O O Hf Hf O O O O O Hf Hf O O O O O O O O Hf Hf Li O Ba O Li O O Li Li Ba O Li Li", "tags": "1011010101001010100110011001000000101001000111001101111100101101010111101222222221111221111221211111112211122121212122121112112122111222121222221111111111111", "positions_angstrom": [[4.319, 1.17, 11.099], [0.029, 0.477, 6.312], [2.481, 1.878, 15.01], [1.41, 1.022, 9.957], [0.359, 4.674, 5.673], [9.39, 2.525, 11.216], [9.82, 3.483, 7.695], [8.51, 1.267, 11.798], [0.684, 6.24, 7.883], [7.086, 9.407, 11.887], [0.181, 1.954, 5.661], [3.672, 9.9, 7.964], [10.193, 7.508, 10.28], [10.15, 7.222, 5.684], [4.424, 3.855, 9.609], [7.643, 7.976, 5.762], [10.311, 6.196, 9.291], [6.54, 6.491, 7.56], [8.519, 3.264, 5.392], [4.932, 10.39, 10.171], [1.43, 8.242, 12.283], [5.299, 6.483, 8.572], [2.772, 0.63, 7.363], [2.925, 4.044, 10.15], [8.423, 10.153, 11.517], [7.267, 3.893, 7.614], [9.726, 9.904, 8.833], [1.99, 5.01, 11.042], [4.418, 3.445, 8.064], [9.18, 8.419, 6.189], [9.658, 9.838, 5.513], [4.358, 3.107, 6.493], [4.987, 6.878, 5.481], [2.139, 1.494, 8.591], [0.615, 3.686, 13.463], [1.559, 10.446, 6.521], [4.067, 8.353, 12.587], [0.732, 6.16, 6.253], [6.57, 6.749, 5.972], [5.282, 8.024, 9.195], [3.713, 6.039, 6.144], [9.44, 8.628, 7.808], [3.912, 6.239, 7.748], [4.915, 2.554, 10.463], [4.142, 9.226, 9.342], [2.875, 6.337, 11.212], [8.556, 4.02, 8.569], [9.779, 0.637, 7.757], [4.827, 0.886, 12.55], [9.71, 6.898, 12.948], [2.232, 6.563, 5.751], [0.304, 2.01, 10.578], [5.321, 5.259, 9.669], [9.767, 9.46, 12.064], [8.534, 3.232, 10.01], [10.343, 7.914, 11.936], [7.074, 5.351, 5.321], [8.817, 5.601, 8.892], [9.765, 3.389, 12.539], [9.993, 3.36, 6.084], [0.599, 5.13, 10.225], [2.643, 0.952, 11.047], [3.708, 4.437, 5.796], [0.634, 10.108, 9.645], [3.584, 1.677, 6.404], [1.654, 4.487, 12.512], [7.146, 3.866, 5.99], [6.112, 5.498, 17.023], [2.925, 8.649, 10.175], [8.463, 10.007, 9.833], [2.877, 7.892, 11.641], [5.812, 2.971, 5.76], [0.734, 2.74, 18.643], [0.696, 6.619, 22.626], [7.7, 6.619, 22.619], [4.199, 10.5, 21.148], [5.948, 2.664, 22.249], [7.699, 0.002, 21.15], [5.949, 4.135, 20.856], [9.451, 6.664, 20.663], [9.448, 2.664, 22.255], [4.361, 5.636, 15.082], [4.406, 9.445, 17.287], [9.27, 2.898, 16.932], [0.695, 9.269, 17.516], [5.95, 6.663, 20.663], [9.45, 4.135, 20.865], [4.357, 4.268, 16.407], [1.74, 2.264, 16.436], [4.165, 5.458, 19.018], [7.815, 9.652, 17.024], [7.699, 5.25, 21.146], [7.695, 3.812, 22.676], [9.43, 5.415, 16.981], [0.699, 5.252, 21.151], [7.728, 4.189, 17.446], [3.854, 2.762, 15.076], [6.388, 8.346, 17.683], [0.582, 4.021, 17.012], [2.434, 1.513, 18.461], [2.448, 4.978, 17.035], [5.902, 0.371, 16.983], [2.446, 1.415, 20.666], [2.448, 9.388, 20.865], [9.463, 1.568, 18.515], [0.659, 0.218, 19.053], [2.664, 0.365, 14.584], [0.697, 0.002, 21.151], [5.951, 1.412, 20.666], [5.751, 6.684, 18.588], [2.445, 6.666, 20.668], [1.778, 7.663, 16.754], [4.199, 5.251, 21.147], [2.502, 10.302, 17.31], [4.2, 6.617, 22.621], [7.434, 9.601, 15.155], [9.448, 9.386, 20.86], [4.2, 3.81, 22.674], [4.283, 0.316, 19.058], [5.95, 9.384, 20.859], [5.854, 1.727, 18.482], [7.747, 0.29, 18.915], [7.728, 5.735, 19.003], [0.698, 1.37, 22.626], [4.066, 2.698, 18.149], [9.602, 6.694, 18.568], [2.449, 2.664, 22.252], [9.658, 0.184, 17.008], [7.697, 9.061, 22.676], [0.696, 9.062, 22.677], [0.74, 7.946, 19.015], [4.007, 7.881, 18.478], [2.372, 6.592, 18.431], [2.448, 7.914, 22.253], [4.199, 9.059, 22.675], [0.699, 3.812, 22.679], [0.662, 5.38, 18.908], [7.699, 1.369, 22.625], [4.363, 8.611, 15.545], [4.198, 1.368, 22.62], [2.449, 4.137, 20.862], [9.448, 1.415, 20.669], [5.949, 7.913, 22.249], [9.448, 7.913, 22.249], [6.756, 9.08, 10.028], [6.233, 3.029, 16.671], [6.208, 7.358, 14.411], [7.618, 2.87, 18.913], [1.692, 0.52, 12.99], [0.336, 4.43, 14.856], [9.272, 8.201, 17.314], [5.333, 9.629, 12.145], [3.165, 7.029, 15.511], [6.314, 1.371, 14.527], [1.368, 2.283, 13.798], [10.156, 6.182, 14.563], [3.551, 9.408, 14.138]]}, "structure_after_r2SCAN": {"cell_angstrom": [10.5, 10.5, 28.0], "elements": "Si Si Si Si O Si O O O O O O O O Si O Si O O O O Si Si O Si O Si Si O Si O Si O O Si O O Si Si O Si O O O Si O Si O O O O O O O O Si O O O Si O O O O O O Si O O O Si O O O O Hf Hf Hf O O Hf O Hf O Hf O O Hf O O Hf Hf O O Hf Hf O O Hf Hf O O O O Hf O O Hf O Hf O O Hf O O O O O O O Hf O O O O Hf Hf O O O O O Hf Hf O O O O O O O O Hf Hf Li O Ba O Li O O Li Li Ba O Li Li", "tags": "1011010101001010100110011001000000101001000111001101111100101101010111101222222221111221111221211111112211122121212122121112112122111222121222221111111111111", "positions_angstrom": [[4.302, 1.111, 11.098], [0.029, 0.477, 6.312], [1.866, 1.569, 14.816], [1.406, 1.023, 9.957], [0.359, 4.674, 5.673], [9.316, 2.489, 11.117], [9.82, 3.483, 7.695], [8.521, 1.219, 11.767], [0.684, 6.24, 7.883], [7.072, 9.397, 11.832], [0.181, 1.954, 5.661], [3.672, 9.9, 7.964], [10.242, 7.476, 10.294], [10.15, 7.222, 5.684], [4.413, 3.83, 9.621], [7.643, 7.976, 5.762], [10.321, 6.168, 9.294], [6.54, 6.491, 7.56], [8.519, 3.264, 5.392], [4.917, 10.373, 10.135], [1.468, 8.407, 12.218], [5.299, 6.483, 8.572], [2.772, 0.63, 7.363], [2.921, 4.038, 10.175], [8.412, 10.113, 11.497], [7.267, 3.893, 7.614], [9.726, 9.904, 8.833], [1.906, 4.909, 11.076], [4.418, 3.445, 8.064], [9.18, 8.419, 6.189], [9.658, 9.838, 5.513], [4.358, 3.107, 6.493], [4.987, 6.878, 5.481], [2.139, 1.494, 8.591], [0.324, 3.594, 13.345], [1.559, 10.446, 6.521], [4.091, 8.251, 12.472], [0.732, 6.16, 6.253], [6.57, 6.749, 5.972], [5.296, 8.025, 9.169], [3.713, 6.039, 6.144], [9.44, 8.628, 7.808], [3.912, 6.239, 7.748], [4.898, 2.519, 10.466], [4.139, 9.202, 9.327], [2.692, 6.284, 11.318], [8.556, 4.02, 8.569], [9.779, 0.637, 7.757], [4.8, 0.816, 12.548], [9.937, 6.844, 12.982], [2.232, 6.563, 5.751], [0.26, 2.011, 10.517], [5.302, 5.254, 9.675], [9.756, 9.428, 12.094], [8.428, 3.144, 9.923], [10.407, 7.893, 11.936], [7.074, 5.351, 5.321], [8.817, 5.601, 8.892], [9.532, 3.512, 12.331], [9.993, 3.36, 6.084], [0.562, 5.044, 10.185], [2.645, 0.923, 11.001], [3.708, 4.437, 5.796], [0.63, 10.1, 9.648], [3.584, 1.677, 6.404], [1.527, 4.29, 12.498], [7.146, 3.866, 5.99], [5.405, 5.16, 16.751], [2.912, 8.528, 10.068], [8.467, 9.986, 9.821], [2.858, 7.861, 11.566], [5.812, 2.971, 5.76], [-0.065, 2.328, 18.395], [-0.087, 6.218, 22.356], [6.916, 6.218, 22.348], [3.416, 10.099, 20.878], [5.165, 2.264, 21.978], [6.915, -0.399, 20.88], [5.165, 3.734, 20.586], [8.668, 6.263, 20.393], [8.664, 2.263, 21.985], [3.495, 5.28, 14.965], [3.634, 9.088, 17.003], [8.467, 2.511, 16.637], [-0.128, 8.883, 17.228], [5.167, 6.262, 20.393], [8.666, 3.734, 20.594], [3.594, 3.926, 16.312], [1.036, 1.887, 16.219], [3.43, 5.063, 18.707], [7.01, 9.278, 16.753], [6.916, 4.849, 20.875], [6.911, 3.411, 22.406], [8.676, 5.024, 16.759], [-0.084, 4.851, 20.881], [6.99, 3.825, 17.282], [3.218, 2.45, 14.953], [5.571, 7.968, 17.361], [-0.159, 3.649, 16.806], [1.643, 1.096, 18.197], [1.678, 4.56, 16.91], [5.146, 0.025, 16.715], [1.662, 1.015, 20.396], [1.664, 8.987, 20.594], [8.679, 1.178, 18.256], [-0.155, -0.189, 18.772], [2.048, 0.058, 14.39], [-0.087, -0.399, 20.881], [5.167, 1.011, 20.395], [4.974, 6.326, 18.329], [1.662, 6.265, 20.397], [0.807, 7.164, 16.408], [3.415, 4.85, 20.877], [1.691, 9.86, 17.056], [3.417, 6.216, 22.351], [6.618, 9.267, 14.871], [8.664, 8.986, 20.589], [3.416, 3.409, 22.404], [3.504, -0.095, 18.78], [5.166, 8.983, 20.589], [5.075, 1.339, 18.256], [6.959, -0.121, 18.641], [6.949, 5.37, 18.756], [-0.085, 0.969, 22.356], [3.272, 2.295, 17.966], [8.835, 6.323, 18.316], [1.665, 2.263, 21.981], [8.853, -0.19, 16.707], [6.914, 8.66, 22.406], [-0.088, 8.661, 22.407], [-0.024, 7.571, 18.735], [3.201, 7.488, 18.156], [1.582, 6.214, 18.166], [1.664, 7.514, 21.982], [3.416, 8.658, 22.405], [-0.084, 3.411, 22.408], [-0.123, 4.995, 18.67], [6.916, 0.968, 22.355], [3.506, 8.184, 15.318], [3.414, 0.967, 22.35], [1.665, 3.736, 20.592], [8.665, 1.014, 20.399], [5.166, 7.512, 21.978], [8.664, 7.512, 21.979], [6.632, 9.21, 10.057], [5.452, 2.691, 16.585], [5.427, 6.838, 14.449], [6.905, 2.471, 18.715], [0.84, -0.028, 12.988], [-0.064, 4.265, 14.741], [8.439, 7.82, 17.071], [5.456, 9.516, 12.587], [2.321, 6.704, 15.227], [6.138, 1.304, 14.526], [0.819, 2.063, 13.599], [10.111, 6.214, 14.734], [3.039, 9.184, 13.895]]}, "run_times": ["melt and quench of 2 cells with the learned potential PET-MAD, 64 runs (157 atoms): 1,957 to 4,808 s each on 4 vCPUs (AMD EPYC, Intel Xeon).", "r²SCAN relaxation, 126 runs (157 atoms): 85 to 944 s each on 16 vCPUs (AMD EPYC, Intel Xeon).", "HSE06 single point, 4 runs (157 atoms): 383 to 562 s each on 16 vCPUs (AMD EPYC)."]}